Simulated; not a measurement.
{"material": "amorphous SiO₂/largely crystalline HfO₂ with an oxide layer of 75% Al and 25% Sn", "family": "dipole layers between amorphous silica and largely crystalline hafnia", "design": {"dopant": "Sn", "codopant": "Al", "share": 75}, "added_cations_1e14_per_cm2": {"Al": 5.44, "Sn": 1.81}, "method": "Learned potentials made this structure. NEP89 quenched the two films, and PET-MAD relaxed them, and then, with every mass set to 25 u, melted the middle of the stack at 5000 K, held it at 3200 K for 4.5 ps, cooled it to 1400 K in 9 ps and then to 100 K, and relaxed it. r²SCAN at 500 eV (PAW, Γ point, dipole correction) then relaxed it for up to 12 steps, towards 0.12 eV/Å. Atoms tagged 0 stayed where the potentials put them, and those tagged 2 moved as one body. The undoped stacks' and crystalline oxides' values were calculated beforehand in the DFT code, with the same PAW files. A threshold shift is the vacuum step of a blank, which is the same stack with a layer of HfO₂, less this stack's.", "check_against_measurements": "This method missed its check: for six elements, differences between mean shifts were 0.32 V off, where 0.25 was allowed and predicting no change gives 0.44. That supports a large change's direction, and not its size. The other quantities are unchecked. Measured with Al alone, in other stacks: +40 mV for each 10¹⁴/cm² (Suarez-Segovia et al., IEEE Electron Device Letters), and +0.12 V for 0.56 nm of its oxide (Zheng et al., IEEE Transactions on Electron Devices, 2022). No measured shift was compared for Sn.", "limits": "There is no silicon channel, gate metal or fixed charge, and the layer was put at the interface by hand. The potentials have no explicit long-range electrostatics. PET-MAD's energies favour large dipoles more than r²SCAN's do, so it probably exaggerates differences between layers. The slab's free faces can set its gap. The melt's height is fixed by an assumed volume for each oxide, which the added thickness mostly repeats.", "note": "This is one small glass. Its step scatters from glass to glass by 0.6 to 1.2 V, depending on the layer, so only the mean of many is a prediction. A state's shares are as the DFT code divides it among the atoms, and another division would give other shares.", "zero_of_the_shifts": "The blank only adds HfO₂ to HfO₂, which should shift nothing, yet its vacuum step lies 0.26 ± 0.05 V from that of the stack with no layer, for an unknown cause. So the zero of these shifts is unsure by about that much, and those from the blank were mostly more negative than the measured ones. This layer's mean shift is negative from the blank and positive from the stack with no layer, so the calculation doesn't show which way it moves a threshold.", "threshold_shift_of_all_cells_V": {"mean": -0.05, "standard_error": 0.076, "cells": 117, "mean_from_the_stack_with_no_layer": 0.253}, "r2SCAN": {"vacuum_step_hafnia_less_silica_eV": -1.744, "slab_gap_eV": 2.919, "highest_filled_state_shares": {"O": 0.96, "Si": 0.0, "Hf": 0.04, "Sn": 0.0, "Al": 0.0}, "lowest_empty_state_shares": {"O": 0.56, "Si": 0.04, "Hf": 0.03, "Sn": 0.36, "Al": 0.02}, "threshold_shift_V": 0.1, "largest_force_left_eV_per_angstrom": 0.077, "dopants": {"Al": {"effective_coordination_number": 4.52, "oxygen_bond_angstrom": 1.83, "share_of_its_oxygens_on_Si": 0.35, "share_of_its_oxygens_on_Hf": 0.75}, "Sn": {"effective_coordination_number": 4.18, "oxygen_bond_angstrom": 1.998, "share_of_its_oxygens_on_Si": 0.62, "share_of_its_oxygens_on_Hf": 0.25}}, "Si_O_Si_bridges": 39, "oxygens_on_one_Si": 18, "O_O_bonds": 0}, "structure_from_the_learned_potentials": {"cell_angstrom": [10.5, 10.5, 29.0], "elements": "O O O O O O Si Si Si O O O Si O Si Si Si Si O O O O O Si O O O Si O O Si O O O Si O O O Si O O Si O O O O O Si Si O Si O O O O O Si O O Si O Si O Si Si Si O O Si O O O O Hf Hf O Hf Hf O O Hf O O O Hf O O O O O O O Hf O Hf O O O O O Hf Hf O O O Hf Hf Hf O Hf O Hf O O O Hf O Hf O O O O O Hf O O O O O Hf O O Hf O Hf O O O Hf O O Hf Hf O Sn O O O Sn Al Al Al Al O O O Al O O O O O O O Al", "tags": "110011000000110100011000011101011011011011000001000010111000010101010111122221121222212121222121212221222112111121121212212111122212111111112212111111111111111111111", "positions_angstrom": [[0.595, 5.837, 12.664], [3.127, 5.732, 10.978], [2.245, 6.961, 6.183], [9.739, 0.756, 5.396], [0.723, 1.074, 11.304], [6.666, 10.141, 10.59], [4.377, 3.445, 6.964], [8.325, 4.834, 6.745], [2.793, 5.748, 7.111], [3.972, 4.904, 6.332], [1.731, 2.239, 9.034], [9.006, 8.667, 5.724], [4.393, 0.5, 13.927], [4.118, 0.159, 10.188], [6.05, 4.673, 8.972], [7.142, 5.256, 15.286], [5.438, 9.182, 6.8], [8.047, 7.608, 6.521], [8.058, 1.578, 7.167], [9.667, 2.801, 10.081], [4.154, 8.061, 10.629], [2.16, 9.079, 7.933], [0.265, 2.458, 6.973], [9.608, 6.411, 8.755], [4.755, 3.789, 8.524], [7.109, 3.86, 10.003], [2.714, 4.718, 13.736], [0.795, 9.985, 11.509], [3.973, 8.956, 6.125], [8.807, 7.074, 12.446], [6.451, 1.424, 7.045], [7.146, 6.546, 14.286], [5.862, 1.262, 13.876], [10.213, 9.863, 7.603], [9.623, 5.789, 11.894], [8.811, 4.386, 12.031], [1.187, 9.284, 5.526], [5.517, 5.998, 9.718], [4.483, 6.925, 17.755], [9.506, 5.06, 7.857], [9.669, 6.039, 10.301], [8.325, 3.237, 10.943], [5.422, 9.258, 8.444], [1.712, 4.614, 7.583], [3.032, 2.526, 6.85], [6.487, 8.022, 6.394], [5.645, 2.652, 6.332], [3.985, 6.565, 9.938], [9.346, 2.083, 6.307], [3.34, 6.514, 8.424], [2.411, 8.58, 6.398], [6.914, 4.845, 7.591], [4.696, 5.313, 17.751], [8.411, 7.38, 8.13], [0.428, 9.365, 10.071], [10.456, 9.368, 12.728], [0.758, 2.432, 10.399], [0.404, 7.352, 8.527], [8.251, 6.157, 5.808], [1.647, 2.975, 7.605], [6.047, 0.08, 6.241], [3.786, 9.491, 11.261], [5.942, 1.275, 8.578], [8.099, 7.75, 13.714], [10.173, 9.781, 5.982], [5.566, 10.49, 9.458], [8.738, 3.546, 5.823], [1.407, 3.551, 11.308], [0.667, 8.96, 8.547], [6.491, 0.756, 16.368], [2.315, 9.527, 11.863], [4.026, 2.829, 16.726], [2.853, 7.254, 17.839], [1.965, 4.511, 22.071], [8.962, 4.504, 22.078], [0.214, 0.369, 21.78], [0.219, 7.094, 23.173], [7.103, 8.755, 19.427], [5.474, 9.81, 19.988], [7.217, 5.62, 21.793], [0.291, 9.415, 19.16], [7.217, 0.37, 21.787], [5.468, 5.95, 23.604], [0.198, 3.091, 21.589], [3.715, 1.841, 23.173], [0.105, 3.862, 18.076], [1.964, 0.701, 23.59], [9.262, 8.028, 14.892], [5.462, 3.139, 23.557], [4.784, 7.863, 16.44], [1.974, 8.394, 23.536], [3.733, 8.343, 21.584], [0.21, 1.842, 23.172], [9.588, 9.565, 17.249], [3.724, 7.096, 23.172], [1.205, 2.058, 16.25], [8.969, 8.391, 23.55], [4.263, 9.929, 15.155], [1.97, 5.954, 23.596], [1.957, 3.141, 23.539], [5.469, 9.756, 22.068], [9.087, 7.443, 17.073], [8.965, 0.696, 23.597], [3.718, 0.37, 21.778], [5.474, 8.392, 23.547], [7.028, 2.517, 19.561], [2.697, 8.887, 16.307], [5.468, 4.505, 22.08], [0.256, 7.49, 18.361], [3.985, 3.595, 18.796], [2.178, 4.55, 19.474], [6.886, 5.43, 18.683], [5.46, 0.696, 23.595], [8.235, 4.045, 15.275], [5.616, 7.244, 18.927], [7.213, 1.842, 23.18], [2.078, 9.809, 20.025], [8.964, 9.755, 22.07], [7.759, 0.917, 18.8], [8.972, 5.949, 23.601], [3.723, 3.092, 21.591], [5.764, 4.388, 15.106], [3.721, 5.618, 21.788], [3.761, 0.279, 19.368], [6.76, 3.449, 17.726], [5.55, 4.361, 19.944], [7.106, 9.135, 17.349], [8.956, 3.139, 23.555], [7.211, 3.089, 21.594], [1.967, 9.76, 22.064], [8.933, 9.445, 19.986], [0.215, 5.617, 21.787], [1.262, 5.72, 17.905], [4.151, 9.985, 17.627], [0.745, 2.629, 19.478], [8.276, 4.238, 19.678], [0.037, 0.987, 18.833], [5.077, 1.912, 19.321], [2.53, 3.148, 15.215], [8.165, 7.046, 18.883], [0.213, 8.342, 21.587], [7.221, 7.096, 23.179], [9.92, 3.405, 16.171], [7.223, 8.34, 21.589], [5.942, 2.651, 16.049], [10.151, 5.822, 16.551], [7.846, 1.958, 11.843], [7.369, 9.171, 13.423], [6.913, 0.325, 12.396], [2.099, 4.903, 12.066], [0.402, 0.449, 16.589], [0.378, 8.676, 14.274], [1.412, 5.645, 14.627], [0.571, 3.986, 14.709], [1.128, 9.93, 15.23], [2.588, 2.011, 19.135], [5.521, 9.619, 16.546], [3.3, 1.66, 14.067], [1.606, 9.928, 17.575], [2.194, 5.037, 16.298], [7.388, 6.028, 16.735], [1.575, 7.448, 14.915], [4.659, 10.037, 12.588], [9.276, 1.414, 16.326], [8.133, 0.282, 17.199]]}, "structure_after_r2SCAN": {"cell_angstrom": [10.5, 10.5, 29.0], "elements": "O O O O O O Si Si Si O O O Si O Si Si Si Si O O O O O Si O O O Si O O Si O O O Si O O O Si O O Si O O O O O Si Si O Si O O O O O Si O O Si O Si O Si Si Si O O Si O O O O Hf Hf O Hf Hf O O Hf O O O Hf O O O O O O O Hf O Hf O O O O O Hf Hf O O O Hf Hf Hf O Hf O Hf O O O Hf O Hf O O O O O Hf O O O O O Hf O O Hf O Hf O O O Hf O O Hf Hf O Sn O O O Sn Al Al Al Al O O O Al O O O O O O O Al", "tags": "110011000000110100011000011101011011011011000001000010111000010101010111122221121222212121222121212221222112111121121212212111122212111111112212111111111111111111111", "positions_angstrom": [[0.483, 5.956, 12.609], [3.102, 5.781, 10.968], [2.245, 6.961, 6.183], [9.739, 0.756, 5.396], [0.722, 1.132, 11.297], [6.565, 10.189, 10.594], [4.377, 3.445, 6.964], [8.325, 4.834, 6.745], [2.793, 5.748, 7.111], [3.972, 4.904, 6.332], [1.731, 2.239, 9.034], [9.006, 8.667, 5.724], [4.164, 0.646, 13.75], [4.003, 0.165, 10.08], [6.05, 4.673, 8.972], [6.872, 5.372, 15.086], [5.438, 9.182, 6.8], [8.047, 7.608, 6.521], [8.058, 1.578, 7.167], [9.636, 2.823, 10.07], [4.122, 8.089, 10.602], [2.16, 9.079, 7.933], [0.265, 2.458, 6.973], [9.608, 6.411, 8.755], [4.755, 3.789, 8.524], [7.088, 3.865, 10.002], [2.547, 4.84, 13.678], [0.716, 10.039, 11.462], [3.973, 8.956, 6.125], [8.648, 7.136, 12.342], [6.451, 1.424, 7.045], [6.884, 6.654, 14.082], [5.623, 1.445, 13.726], [10.213, 9.863, 7.603], [9.51, 5.851, 11.866], [8.748, 4.431, 12.024], [1.187, 9.284, 5.526], [5.509, 5.996, 9.727], [4.173, 7.054, 17.539], [9.506, 5.06, 7.857], [9.639, 6.036, 10.285], [8.302, 3.266, 10.938], [5.422, 9.258, 8.444], [1.712, 4.614, 7.583], [3.032, 2.526, 6.85], [6.487, 8.022, 6.394], [5.645, 2.652, 6.332], [3.985, 6.585, 9.926], [9.346, 2.083, 6.307], [3.34, 6.514, 8.424], [2.411, 8.58, 6.398], [6.914, 4.845, 7.591], [4.397, 5.446, 17.527], [8.411, 7.38, 8.13], [0.368, 9.423, 10.03], [10.277, 9.438, 12.606], [0.733, 2.473, 10.376], [0.404, 7.352, 8.527], [8.251, 6.157, 5.808], [1.647, 2.975, 7.605], [6.047, 0.08, 6.241], [3.68, 9.517, 11.181], [5.942, 1.275, 8.578], [7.885, 7.83, 13.569], [10.173, 9.781, 5.982], [5.494, 10.506, 9.432], [8.738, 3.546, 5.823], [1.337, 3.637, 11.259], [0.667, 8.96, 8.547], [6.193, 0.887, 16.181], [2.216, 9.512, 11.816], [3.758, 2.946, 16.528], [2.552, 7.39, 17.632], [1.62, 4.682, 21.837], [8.617, 4.676, 21.843], [-0.132, 0.54, 21.545], [-0.127, 7.265, 22.938], [6.769, 8.902, 19.215], [5.145, 9.974, 19.76], [6.871, 5.791, 21.558], [-0.036, 9.563, 18.96], [6.871, 0.542, 21.552], [5.122, 6.122, 23.369], [-0.148, 3.262, 21.354], [3.369, 2.012, 22.938], [-0.211, 3.984, 17.859], [1.618, 0.872, 23.355], [9.029, 8.099, 14.753], [5.117, 3.31, 23.322], [4.493, 8.002, 16.238], [1.628, 8.565, 23.301], [3.387, 8.514, 21.35], [-0.136, 2.014, 22.937], [9.286, 9.7, 17.047], [3.378, 7.267, 22.938], [0.917, 2.161, 16.061], [8.624, 8.562, 23.315], [4.0, 10.082, 14.971], [1.624, 6.125, 23.361], [1.612, 3.312, 23.304], [5.124, 9.927, 21.834], [8.792, 7.565, 16.903], [8.62, 0.867, 23.363], [3.373, 0.542, 21.543], [5.128, 8.564, 23.313], [6.695, 2.656, 19.343], [2.423, 9.033, 16.126], [5.123, 4.676, 21.846], [-0.064, 7.632, 18.192], [3.649, 3.747, 18.599], [1.832, 4.695, 19.313], [6.577, 5.573, 18.479], [5.115, 0.867, 23.361], [7.984, 4.185, 15.063], [5.289, 7.384, 18.718], [6.867, 2.013, 22.945], [1.745, 9.983, 19.81], [8.619, 9.926, 21.836], [7.44, 1.073, 18.576], [8.626, 6.12, 23.367], [3.377, 3.263, 21.357], [5.506, 4.502, 14.902], [3.375, 5.789, 21.553], [3.428, 0.433, 19.137], [6.478, 3.59, 17.516], [5.223, 4.511, 19.721], [6.81, 9.264, 17.136], [8.611, 3.31, 23.321], [6.865, 3.26, 21.36], [1.622, 9.931, 21.83], [8.596, 9.606, 19.759], [-0.13, 5.788, 21.552], [0.944, 5.86, 17.736], [3.859, 10.129, 17.419], [0.418, 2.772, 19.263], [7.968, 4.389, 19.475], [-0.278, 1.137, 18.599], [4.746, 2.072, 19.09], [2.27, 3.24, 15.048], [7.838, 7.188, 18.693], [-0.133, 8.513, 21.352], [6.876, 7.267, 22.944], [9.648, 3.512, 15.956], [6.877, 8.511, 21.355], [5.67, 2.778, 15.845], [9.87, 5.953, 16.37], [7.826, 1.999, 11.856], [7.195, 9.274, 13.336], [6.774, 0.441, 12.358], [1.999, 5.005, 12.0], [0.106, 0.567, 16.399], [0.136, 8.754, 14.15], [1.19, 5.752, 14.502], [0.332, 4.108, 14.532], [0.86, 10.048, 15.055], [2.26, 2.166, 18.898], [5.231, 9.749, 16.344], [3.049, 1.785, 13.853], [1.309, 10.047, 17.395], [1.907, 5.107, 16.195], [7.101, 6.155, 16.53], [1.331, 7.55, 14.804], [4.529, 10.144, 12.478], [8.977, 1.521, 16.093], [7.832, 0.417, 16.988]]}, "run_times": ["melt and quench of 2 cells with the learned potential PET-MAD, 64 runs (165 atoms): 2,051 to 6,573 s each on 4 vCPUs (AMD EPYC, Intel Xeon).", "r²SCAN relaxation, 127 runs (165 atoms): 98 to 1,062 s each on 16 vCPUs (AMD EPYC, Intel Xeon).", "HSE06 single point, 3 runs (165 atoms): 389 to 684 s each on 16 vCPUs (AMD EPYC)."]}